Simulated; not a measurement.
{"formula": "BiAuO2", "space_group": "C2/m", "property": "elastic stiffness", "method": {"name": "r²SCAN, from the stresses under strains of about 1% with the atoms relaxed, at 0 K", "program": "dft", "known_error": "In our tests of r²SCAN on semiconductors and insulators without moments, the bulk modulus was typically 6% from the measured one (167 crystals), and the shear modulus 4%, mostly too high (57)."}, "notes": ["The constants are the independent ones, in Voigt's notation, with x along a and y in the plane of a and b.", "The first three moduli are a polycrystal's, as Hill's means of Reuss's and Voigt's bounds, and they give the sound speeds and the Debye temperature. The hydrostatic bulk modulus is a single crystal's, in the limit of zero pressure. The minimum conductivity is Cahill's estimate of what vibrations alone would carry in the same solid fully disordered, at high temperature, and isn't the crystal's.", "An elastically stable crystal can still have unstable vibrations.", "The values leave out spin–orbit coupling.", "The remaining notes are on the crystal's structure and ground state.", "In our tests on compounds of Rh, Ir, Pd, Pt or Au with oxygen or a halogen, the gap in r²SCAN was typically 30 to 50% narrower than HSE06's, which may itself be too wide.", "With spin–orbit coupling a gap in r²SCAN is usually too narrow, so it needn't be nearer the real one than the gap without."], "caution": "Some of these results are doubtful; see the notes after them.", "structure": {"cell": {"a": 12.12, "b": 3.594, "c": 6.756, "beta": 99.3}, "sites": [["Bi", "4i", 0.2387, 0, 0.7373], ["Au", "2a", 0, 0, 0], ["Au", "2d", 0, 0.5, 0.5], ["O", "4i", 0.1636, 0, 0.1239], ["O", "4i", 0.3344, 0, 0.4928]], "relaxed_in": "r²SCAN", "starting_structure": "a calculated one from the Alexandria database"}, "values": {"bulk_modulus_GPa": 58.6, "shear_modulus_GPa": 17.3, "young_modulus_GPa": 47.2, "poisson_ratio": 0.37, "elastically_stable": true, "elastic_constants_GPa": {"C11": 156, "C12": 41.9, "C13": 36.9, "C22": 102, "C23": 34.2, "C33": 72.5, "C44": 19.8, "C55": 19.4, "C66": 5.5, "C15": 14.3, "C25": 6.4, "C35": -2.9, "C46": 5.6}, "density_g_per_cm3": 10.0, "hydrostatic_bulk_modulus_GPa": 55.4, "bulk_modulus_bounds_GPa": [55.4, 61.9], "shear_modulus_bounds_GPa": [11.1, 23.5], "universal_anisotropy_index": 5.7, "bulk_over_shear_modulus": 3.4, "young_moduli_along_x_y_z_GPa": [120, 80.2, 54.6], "linear_compressibilities_along_x_y_z_per_TPa": [2.87, 5.55, 9.61], "longitudinal_sound_speed_km_per_s": 2.86, "transverse_sound_speed_km_per_s": 1.31, "mean_sound_speed_km_per_s": 1.48, "debye_temperature_K": 168, "minimum_lattice_thermal_conductivity_W_per_m_K": 0.44}, "ground_state": {"method": "r²SCAN", "program": "dft", "energy_above_hull_meV_per_atom": 89, "magnetic_order": "none"}, "notes_on_the_results": {"notes": ["The crystal is so anisotropic that its polycrystal's shear modulus, and what follows from that, is only a rough guide.", "The remaining notes are on the crystal's structure and ground state.", "Another structure of this formula, one from the Materials Project in space group P2_1/m, lies 40 meV per atom below the crystal."]}, "run_times": {"this_property": ["r²SCAN relaxation in a fixed cell for the elastic constants, 9 runs (8 atoms, 128 k-points): from 6 s (6 steps) to 30 s (5 steps) on 16 vCPUs, summing to 2.5 min."]}}